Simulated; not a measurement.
{"formula": "HfZr3Nb8", "space_group": "R3m", "property": "a calculation that gave no result", "of": {"calculation": "a core-hole calculation", "settings": {"element": "Hf"}}, "method": {"name": "a core-hole calculation in r²SCAN, for the crystal as relaxed in r²SCAN", "program": "VASP 6.6.1"}, "caution": "The crystal's structure or ground state is in some doubt; see the notes after the results.", "structure": {"cell": {"a": 5.544, "c": 27.147}, "sites": [["Hf", "3a", 0, 0, 0], ["Zr", "3a", 0, 0, 0.1248], ["Zr", "3a", 0, 0, 0.5001], ["Zr", "3a", 0, 0, 0.6254], ["Nb", "3a", 0, 0, 0.3128], ["Nb", "3a", 0, 0, 0.8123], ["Nb", "9b", 0.1664, 0.8336, 0.8964], ["Nb", "9b", 0.1669, 0.8331, 0.3954]], "relaxed_in": "r²SCAN", "starting_structure": "a calculated one from the Alexandria database"}, "ground_state": {"method": "r²SCAN", "program": "our DFT code", "energy_above_hull_meV_per_atom": 63, "magnetic_order": "ferromagnetic", "kind_of_order_is_decided_in_this_method": false}, "notes_on_the_results": {"notes": ["The electrons did not reach self-consistency.", "The remaining notes are on the crystal's structure and ground state.", "The magnetic order is undecided, since the lowest states are too close to rank with confidence. DFT often gives a metal weak moments that the real one lacks, so this one's may not be real."]}, "run_times": {"this_calculation": ["VASP, r²SCAN ground state with its core levels (12 atoms, 392 k-points, spin-polarised): 7.6 min on 16 vCPUs (AMD EPYC).", "VASP, r²SCAN ΔSCF core-level binding energy from a ground state and a core-hole run, with its SCF unconverged (48 atoms, 3×3×3 k-mesh, spin-polarised): 84 min on 16 vCPUs (AMD EPYC).", "Together these used 24 vCPU-hours."]}}